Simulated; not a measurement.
{"series": "H2O* → OH* + H*, on the clean faces of conductors", "what_changes": "the face", "about": "These values are gathered from the members' own records, and the series may have further members that aren't given here. A pair of members is compared in the methods that have both. The methods disagree on it if two put it in opposite orders, each by more than any stated margin, and it's otherwise too close to tell if one is within that margin. Signs are counted likewise. A percentage is null where the mean size is within the margin. Agreement between methods doesn't show that they're right.", "quantities": [{"quantity": "the reaction's energy, in eV", "methods_and_checks": ["Plane-wave PAW DFT. rev-vdW-DF2 made the structures and vibrations, from starts that learned potentials proposed, and r²SCAN+rVV10, optB88-vdW and RPBE are single points on those structures. optB88-vdW is close kin to rev-vdW-DF2, so their agreement shows little, and RPBE has no dispersion, so it binds large fragments too weakly. A star marks what is adsorbed. Each fragment is alone in its cell on a clean face, where a film that grows is crowded and rough. Energies are electronic, with no zero-point energy unless they say so. Against 9 binding energies of H, O and small molecules on Ru, Rh and Ir, derived from measurements, the mean absolute error was 0.33 eV (29% of the mean size) in rev-vdW-DF2, 0.49 (43%) in r²SCAN+rVV10, 0.33 (29%) in optB88-vdW and 0.29 (25%) in RPBE. In rev-vdW-DF2, all of them were too strong. RPBE's error is mostly that of NH₃ and two alkanes, which it binds too weakly or not at all. In rev-vdW-DF2, 7 differences between them of over 0.2 eV (0.61 on average) were 25% off, and 100% had the right sign. So rev-vdW-DF2 missed our pass mark (0.2 eV and 25%, with differences under 50% off and 85% right in sign). Trends between faces are barely tested. No measured case had a halogen, a precursor or a large ligand, or was on Mo or a compound."], "members": [{"member": "Al₃Sc(111)", "rev-vdW-DF2": -1.19, "r²SCAN+rVV10": -1.28, "optB88-vdW": -1.26, "RPBE": -0.9}, {"member": "Al₃Ta(110)", "rev-vdW-DF2": -0.85, "r²SCAN+rVV10": -0.84, "optB88-vdW": -0.95, "RPBE": -0.72}, {"member": "Al₃Ti(110)", "rev-vdW-DF2": -0.92, "r²SCAN+rVV10": -0.95, "optB88-vdW": -0.99, "RPBE": -0.69}, {"member": "C49-TiSi₂(021)", "rev-vdW-DF2": -1.35, "r²SCAN+rVV10": -1.53, "optB88-vdW": -1.37, "RPBE": -1.18}, {"member": "C54-TiSi₂(111)", "rev-vdW-DF2": -0.78, "r²SCAN+rVV10": -0.81, "optB88-vdW": -0.79, "RPBE": -0.62}, {"member": "C54-TiSi₂(131)", "rev-vdW-DF2": -0.64, "r²SCAN+rVV10": -0.56, "optB88-vdW": -0.69, "RPBE": -0.54}, {"member": "Co(0001)", "rev-vdW-DF2": -0.68, "r²SCAN+rVV10": -0.96, "optB88-vdW": -0.66, "RPBE": -0.4}, {"member": "CoAl(110)", "rev-vdW-DF2": -1.15, "r²SCAN+rVV10": -1.45, "optB88-vdW": -1.13, "RPBE": -0.79}, {"member": "CoSi(100)", "note": "OH* has a moment, but r²SCAN+rVV10 would make the whole slab a magnet. So that method ran without spin, and its energy includes rev-vdW-DF2's change with spin, of -0.00 eV.", "rev-vdW-DF2": -0.4, "r²SCAN+rVV10": -0.42, "optB88-vdW": -0.42, "RPBE": -0.35}, {"member": "CoSi₂(110)", "rev-vdW-DF2": -0.77, "r²SCAN+rVV10": -0.9, "optB88-vdW": -0.77, "RPBE": -0.56}, {"member": "CoSi₂(111)", "rev-vdW-DF2": -0.71, "r²SCAN+rVV10": -0.87, "optB88-vdW": -0.75, "RPBE": -0.63}, {"member": "CsCl-type RuSi(110)", "rev-vdW-DF2": -0.19, "r²SCAN+rVV10": -0.13, "optB88-vdW": -0.34, "RPBE": -0.17}, {"member": "Cu(111)", "rev-vdW-DF2": 0.01, "r²SCAN+rVV10": -0.28, "optB88-vdW": 0.02, "RPBE": 0.31}, {"member": "D0₂₃-ZrAl₃(110)", "rev-vdW-DF2": -1.37, "r²SCAN+rVV10": -1.45, "optB88-vdW": -1.44, "RPBE": -1.21}, {"member": "HfN(100)", "rev-vdW-DF2": -1.31, "r²SCAN+rVV10": -1.65, "optB88-vdW": -1.51, "RPBE": -1.49}, {"member": "HfSi(210)", "rev-vdW-DF2": -0.54, "r²SCAN+rVV10": -0.48, "optB88-vdW": -0.6, "RPBE": -0.45}, {"member": "Ir(100)", "rev-vdW-DF2": -0.44, "r²SCAN+rVV10": -0.57, "optB88-vdW": -0.43, "RPBE": -0.27}, {"member": "Ir(111)", "rev-vdW-DF2": 0.23, "r²SCAN+rVV10": 0.18, "optB88-vdW": 0.23, "RPBE": 0.38}, {"member": "Ir(211)", "rev-vdW-DF2": -0.73, "r²SCAN+rVV10": -0.84, "optB88-vdW": -0.72, "RPBE": -0.65}, {"member": "IrAl(110)", "rev-vdW-DF2": -0.61, "r²SCAN+rVV10": -0.73, "optB88-vdW": -0.61, "RPBE": -0.34}, {"member": "IrSi(011)", "rev-vdW-DF2": -0.89, "r²SCAN+rVV10": -1.04, "optB88-vdW": -0.91, "RPBE": -0.87}, {"member": "MnP-type RhSi(011)", "rev-vdW-DF2": -0.85, "r²SCAN+rVV10": -0.95, "optB88-vdW": -0.98, "RPBE": -0.91}, {"member": "Mo(110)", "rev-vdW-DF2": -1.43, "r²SCAN+rVV10": -1.58, "optB88-vdW": -1.45, "RPBE": -1.17}, {"member": "Mo(111)", "rev-vdW-DF2": -1.06, "r²SCAN+rVV10": -1.2, "optB88-vdW": -1.12, "RPBE": -0.94}, {"member": "Mo(321)", "rev-vdW-DF2": -1.72, "r²SCAN+rVV10": -1.91, "optB88-vdW": -1.76, "RPBE": -1.67}, {"member": "Mo₃Si(110)", "rev-vdW-DF2": -0.28, "r²SCAN+rVV10": -0.27, "optB88-vdW": -0.28, "RPBE": -0.26}, {"member": "Mo₅Si₃(110)", "rev-vdW-DF2": -1.08, "r²SCAN+rVV10": -1.14, "optB88-vdW": -1.12, "RPBE": -0.96}, {"member": "NbSi₂(10-12)", "rev-vdW-DF2": -1.24, "r²SCAN+rVV10": -1.37, "optB88-vdW": -1.25, "RPBE": -1.04}, {"member": "Ni(111)", "rev-vdW-DF2": -0.47, "r²SCAN+rVV10": -0.73, "optB88-vdW": -0.45, "RPBE": -0.17}, {"member": "NiAl(100)", "rev-vdW-DF2": -1.54, "r²SCAN+rVV10": -1.61, "optB88-vdW": -1.68, "RPBE": -1.42}, {"member": "NiAl(110)", "rev-vdW-DF2": -0.48, "r²SCAN+rVV10": -0.61, "optB88-vdW": -0.51, "RPBE": -0.23}, {"member": "NiSi(010)", "rev-vdW-DF2": -1.04, "r²SCAN+rVV10": -1.22, "optB88-vdW": -1.13, "RPBE": -1.02}, {"member": "NiSi(111)", "rev-vdW-DF2": -1.4, "r²SCAN+rVV10": -1.52, "optB88-vdW": -1.5, "RPBE": -1.41}, {"member": "NiSi₂(111)", "rev-vdW-DF2": -1.16, "r²SCAN+rVV10": -1.35, "optB88-vdW": -1.26, "RPBE": -1.13}, {"member": "Ni₂Al₃(10-11)", "rev-vdW-DF2": -1.53, "r²SCAN+rVV10": -1.59, "optB88-vdW": -1.66, "RPBE": -1.47}, {"member": "Pt(111)", "rev-vdW-DF2": 0.59, "r²SCAN+rVV10": 0.45, "optB88-vdW": 0.66, "RPBE": 0.82}, {"member": "PtSi(011)", "rev-vdW-DF2": -1.58, "r²SCAN+rVV10": -1.81, "optB88-vdW": -1.65, "RPBE": -1.65}, {"member": "Rh(100)", "rev-vdW-DF2": -0.31, "r²SCAN+rVV10": -0.44, "optB88-vdW": -0.31, "RPBE": -0.12}, {"member": "Rh(111)", "rev-vdW-DF2": -0.03, "r²SCAN+rVV10": -0.17, "optB88-vdW": 0.01, "RPBE": 0.24}, {"member": "Rh(211)", "rev-vdW-DF2": -0.49, "r²SCAN+rVV10": -0.58, "optB88-vdW": -0.49, "RPBE": -0.4}, {"member": "RhAl(110)", "rev-vdW-DF2": -0.64, "r²SCAN+rVV10": -0.76, "optB88-vdW": -0.64, "RPBE": -0.38}, {"member": "Ru(0001)", "rev-vdW-DF2": -0.53, "r²SCAN+rVV10": -0.62, "optB88-vdW": -0.49, "RPBE": -0.28}, {"member": "Ru(10-11)", "rev-vdW-DF2": -0.82, "r²SCAN+rVV10": -0.97, "optB88-vdW": -0.76, "RPBE": -0.52}, {"member": "Ru(10-15)", "rev-vdW-DF2": -0.83, "r²SCAN+rVV10": -0.91, "optB88-vdW": -0.84, "RPBE": -0.77}, {"member": "RuAl(100)", "rev-vdW-DF2": -0.96, "r²SCAN+rVV10": -0.75, "optB88-vdW": -1.12, "RPBE": -0.93}, {"member": "RuAl(110)", "rev-vdW-DF2": -0.92, "r²SCAN+rVV10": -1.0, "optB88-vdW": -0.93, "RPBE": -0.63}, {"member": "ScSi(010)", "rev-vdW-DF2": -1.34, "r²SCAN+rVV10": -1.4, "optB88-vdW": -1.47, "RPBE": -1.28}, {"member": "TaSi₂(10-12)", "rev-vdW-DF2": -1.04, "r²SCAN+rVV10": -1.2, "optB88-vdW": -1.05, "RPBE": -0.83}, {"member": "TiN(100)", "rev-vdW-DF2": -0.07, "r²SCAN+rVV10": -0.32, "optB88-vdW": -0.23, "RPBE": -0.17}, {"member": "Ti₅Si₃(0001)", "note": "H2O* has no spin in r²SCAN+rVV10, which would make the slab a stronger magnet. Its energy includes rev-vdW-DF2's change with spin less the clean slab's, of -0.01 eV. H2O* had the program's warning on its electronic state: unconfirmed state. H* has no spin in r²SCAN+rVV10, which would make the slab a stronger magnet. Its energy includes rev-vdW-DF2's change with spin less the clean slab's, of -0.03 eV. H* had the program's warning on its electronic state: changed order, unconfirmed state. OH* has no spin in r²SCAN+rVV10, which would make the slab a stronger magnet. Its energy includes rev-vdW-DF2's change with spin less the clean slab's, of -0.04 eV. OH* had the program's warning on its electronic state: unconfirmed state.", "rev-vdW-DF2": -2.82, "r²SCAN+rVV10": -2.92, "optB88-vdW": -2.83, "RPBE": -2.42}, {"member": "W(110)", "rev-vdW-DF2": -1.32, "r²SCAN+rVV10": -1.53, "optB88-vdW": -1.3, "RPBE": -1.08}, {"member": "hexagonal MoSi₂(10-11)", "rev-vdW-DF2": -1.19, "r²SCAN+rVV10": -1.37, "optB88-vdW": -1.27, "RPBE": -0.98}, {"member": "tetragonal MoSi₂(110)", "rev-vdW-DF2": -0.37, "r²SCAN+rVV10": -0.34, "optB88-vdW": -0.41, "RPBE": -0.19}, {"member": "tetragonal MoSi₂(112)", "rev-vdW-DF2": -1.42, "r²SCAN+rVV10": -1.54, "optB88-vdW": -1.52, "RPBE": -1.43}, {"member": "tetragonal WSi₂(112)", "rev-vdW-DF2": -1.52, "r²SCAN+rVV10": -1.64, "optB88-vdW": -1.61, "RPBE": -1.53}, {"member": "β-Mo₂N(001)", "rev-vdW-DF2": -0.67, "r²SCAN+rVV10": -0.67, "optB88-vdW": -0.64, "RPBE": -0.47}, {"member": "γ-TiAl(110)", "rev-vdW-DF2": -1.29, "r²SCAN+rVV10": -1.32, "optB88-vdW": -1.36, "RPBE": -1.01}, {"member": "δ-Ni₂Si(100)", "rev-vdW-DF2": -0.27, "r²SCAN+rVV10": -0.33, "optB88-vdW": -0.25, "RPBE": -0.11}, {"member": "ε-TaN(10-11)", "rev-vdW-DF2": -1.82, "r²SCAN+rVV10": -1.92, "optB88-vdW": -1.86, "RPBE": -1.62}, {"member": "η₂-CuAl(001)", "rev-vdW-DF2": -0.88, "r²SCAN+rVV10": -0.74, "optB88-vdW": -1.07, "RPBE": -0.77}, {"member": "θ-CuAl₂(001)", "rev-vdW-DF2": -0.99, "r²SCAN+rVV10": -1.12, "optB88-vdW": -1.11, "RPBE": -0.86}, {"member": "θ-CuAl₂(101)", "rev-vdW-DF2": -0.88, "r²SCAN+rVV10": -1.12, "optB88-vdW": -0.96, "RPBE": -0.8}], "agreement": {"margin": 0.05, "all methods but RPBE": {"on_each_member's_sign": {"agree": 60, "disagree": 0, "too_close_to_tell": 2}, "on_each_pair's_order": {"agree": 1644, "disagree": 73, "too_close_to_tell": 174}}, "all methods": {"on_each_member's_sign": {"agree": 60, "disagree": 2}, "on_each_pair's_order": {"agree": 1582, "disagree": 123, "too_close_to_tell": 186}}, "r²SCAN+rVV10 against rev-vdW-DF2": {"on_each_member's_sign": {"agree": 60, "disagree": 0, "too_close_to_tell": 2}, "on_each_pair's_order": {"agree": 1683, "disagree": 40, "too_close_to_tell": 168}, "mean_difference": -0.108, "mean_absolute_difference_as_percent_of_the_mean_size": 13.9, "mean_absolute_difference_in_changes_between_members_as_percent_of_their_mean_size": 18.5}, "optB88-vdW against rev-vdW-DF2": {"on_each_member's_sign": {"agree": 60, "disagree": 0, "too_close_to_tell": 2}, "on_each_pair's_order": {"agree": 1735, "disagree": 5, "too_close_to_tell": 151}, "mean_difference": -0.0447, "mean_absolute_difference_as_percent_of_the_mean_size": 6.2, "mean_absolute_difference_in_changes_between_members_as_percent_of_their_mean_size": 11.6}, "RPBE against rev-vdW-DF2": {"on_each_member's_sign": {"agree": 60, "disagree": 0, "too_close_to_tell": 2}, "on_each_pair's_order": {"agree": 1681, "disagree": 37, "too_close_to_tell": 173}, "mean_difference": 0.143, "mean_absolute_difference_as_percent_of_the_mean_size": 17.2, "mean_absolute_difference_in_changes_between_members_as_percent_of_their_mean_size": 22.4}}}, {"quantity": "the barrier, as the rise from the reactants to the highest of them, the top and the products, in eV", "methods_and_checks": ["Plane-wave PAW DFT. rev-vdW-DF2 made the structures and vibrations, from starts that learned potentials proposed, and r²SCAN+rVV10, optB88-vdW and RPBE are single points on those structures. optB88-vdW is close kin to rev-vdW-DF2, so their agreement shows little, and RPBE has no dispersion, so it binds large fragments too weakly. A star marks what is adsorbed. Each fragment is alone in its cell on a clean face, where a film that grows is crowded and rough. Energies are electronic, with no zero-point energy unless they say so. Against 15 barriers of small molecules on Ru, Rh, Ir and NiAl, derived from measurements (three are those of functionals that match molecular beams, one of them RPBE), the mean absolute error was 0.41 eV (46% of the mean size) in rev-vdW-DF2, 0.50 (55%) in r²SCAN+rVV10, 0.35 (39%) in optB88-vdW and 0.16 (18%) in RPBE. On average rev-vdW-DF2 put the 7 from the gas 0.56 eV (77%) too low, the 5 splittings on the surface 0.29 eV (31%) too low and the 3 recombinations 0.28 eV (22%) too high. In rev-vdW-DF2, 29 differences between them of over 0.2 eV (0.87 on average) were 58% off, and 86% had the right sign. So rev-vdW-DF2 missed our pass mark (0.2 eV and 25%, with differences under 50% off and 85% right in sign). RPBE met it. Trends between faces are barely tested. No measured case had a halogen, a precursor or a large ligand, or was on Mo or a silicide."], "members": [{"member": "Al₃Sc(111)", "rev-vdW-DF2": 0.69, "r²SCAN+rVV10": 0.78, "optB88-vdW": 0.67, "RPBE": 0.78}, {"member": "Al₃Ta(110)", "rev-vdW-DF2": 0.52, "r²SCAN+rVV10": 0.58, "optB88-vdW": 0.53, "RPBE": 0.62}, {"member": "Al₃Ti(110)", "rev-vdW-DF2": 0.56, "r²SCAN+rVV10": 0.62, "optB88-vdW": 0.55, "RPBE": 0.65}, {"member": "C49-TiSi₂(021)", "note": "The top moves an atom of the slab by 1.26 Å, so it doesn't simply lie on the face as that was cut.", "rev-vdW-DF2": 0.19, "r²SCAN+rVV10": 0.15, "optB88-vdW": 0.14, "RPBE": 0.4}, {"member": "C54-TiSi₂(111)", "rev-vdW-DF2": 0.54, "r²SCAN+rVV10": 0.64, "optB88-vdW": 0.55, "RPBE": 0.56}, {"member": "C54-TiSi₂(131)", "rev-vdW-DF2": 0.48, "r²SCAN+rVV10": 0.55, "optB88-vdW": 0.47, "RPBE": 0.54}, {"member": "Co(0001)", "rev-vdW-DF2": 0.9, "r²SCAN+rVV10": 0.87, "optB88-vdW": 0.94, "RPBE": 1.08}, {"member": "CoAl(110)", "rev-vdW-DF2": 0.48, "r²SCAN+rVV10": 0.49, "optB88-vdW": 0.5, "RPBE": 0.61}, {"member": "CoSi(100)", "note": "OH* has a moment, but r²SCAN+rVV10 would make the whole slab a magnet. So that method ran without spin, and its energy includes rev-vdW-DF2's change with spin, of -0.00 eV.", "rev-vdW-DF2": 0.86, "r²SCAN+rVV10": 0.97, "optB88-vdW": 0.9, "RPBE": 0.93}, {"member": "CoSi₂(110)", "rev-vdW-DF2": 0.57, "r²SCAN+rVV10": 0.59, "optB88-vdW": 0.62, "RPBE": 0.75}, {"member": "CoSi₂(111)", "rev-vdW-DF2": 0.38, "r²SCAN+rVV10": 0.38, "optB88-vdW": 0.4, "RPBE": 0.47}, {"member": "CsCl-type RuSi(110)", "rev-vdW-DF2": 0.83, "r²SCAN+rVV10": 1.02, "optB88-vdW": 0.78, "RPBE": 0.9}, {"member": "Cu(111)", "rev-vdW-DF2": 1.24, "r²SCAN+rVV10": 1.18, "optB88-vdW": 1.28, "RPBE": 1.45}, {"member": "D0₂₃-ZrAl₃(110)", "rev-vdW-DF2": 0.42, "r²SCAN+rVV10": 0.49, "optB88-vdW": 0.39, "RPBE": 0.46}, {"member": "HfN(100)", "rev-vdW-DF2": 0.36, "r²SCAN+rVV10": 0.33, "optB88-vdW": 0.39, "RPBE": 0.4}, {"member": "HfSi(210)", "rev-vdW-DF2": 0.57, "r²SCAN+rVV10": 0.63, "optB88-vdW": 0.57, "RPBE": 0.61}, {"member": "Ir(100)", "rev-vdW-DF2": 0.7, "r²SCAN+rVV10": 0.77, "optB88-vdW": 0.71, "RPBE": 0.77}, {"member": "Ir(111)", "rev-vdW-DF2": 0.79, "r²SCAN+rVV10": 0.86, "optB88-vdW": 0.81, "RPBE": 0.87}, {"member": "Ir(211)", "rev-vdW-DF2": 0.62, "r²SCAN+rVV10": 0.68, "optB88-vdW": 0.63, "RPBE": 0.64}, {"member": "IrAl(110)", "rev-vdW-DF2": 0.49, "r²SCAN+rVV10": 0.55, "optB88-vdW": 0.48, "RPBE": 0.56}, {"member": "IrSi(011)", "rev-vdW-DF2": 0.21, "r²SCAN+rVV10": 0.21, "optB88-vdW": 0.25, "RPBE": 0.28}, {"member": "MnP-type RhSi(011)", "rev-vdW-DF2": 0.3, "r²SCAN+rVV10": 0.31, "optB88-vdW": 0.32, "RPBE": 0.37}, {"member": "Mo(110)", "rev-vdW-DF2": 0.37, "r²SCAN+rVV10": 0.37, "optB88-vdW": 0.4, "RPBE": 0.54}, {"member": "Mo(111)", "rev-vdW-DF2": 0.47, "r²SCAN+rVV10": 0.54, "optB88-vdW": 0.47, "RPBE": 0.56}, {"member": "Mo(321)", "rev-vdW-DF2": 0.36, "r²SCAN+rVV10": 0.39, "optB88-vdW": 0.38, "RPBE": 0.54}, {"member": "Mo₃Si(110)", "rev-vdW-DF2": 0.91, "r²SCAN+rVV10": 1.02, "optB88-vdW": 0.97, "RPBE": 0.97}, {"member": "Mo₅Si₃(110)", "rev-vdW-DF2": 0.57, "r²SCAN+rVV10": 0.6, "optB88-vdW": 0.59, "RPBE": 0.76}, {"member": "NbSi₂(10-12)", "rev-vdW-DF2": 0.6, "r²SCAN+rVV10": 0.62, "optB88-vdW": 0.65, "RPBE": 0.82}, {"member": "Ni(111)", "rev-vdW-DF2": 0.92, "r²SCAN+rVV10": 1.0, "optB88-vdW": 0.95, "RPBE": 1.01}, {"member": "NiAl(100)", "rev-vdW-DF2": 0.27, "r²SCAN+rVV10": 0.36, "optB88-vdW": 0.24, "RPBE": 0.33}, {"member": "NiAl(110)", "rev-vdW-DF2": 0.56, "r²SCAN+rVV10": 0.6, "optB88-vdW": 0.56, "RPBE": 0.68}, {"member": "NiSi(010)", "rev-vdW-DF2": 0.15, "r²SCAN+rVV10": 0.11, "optB88-vdW": 0.15, "RPBE": 0.19}, {"member": "NiSi(111)", "rev-vdW-DF2": 0.28, "r²SCAN+rVV10": 0.31, "optB88-vdW": 0.28, "RPBE": 0.34}, {"member": "NiSi₂(111)", "rev-vdW-DF2": 0.49, "r²SCAN+rVV10": 0.49, "optB88-vdW": 0.52, "RPBE": 0.6}, {"member": "Ni₂Al₃(10-11)", "rev-vdW-DF2": 0.26, "r²SCAN+rVV10": 0.36, "optB88-vdW": 0.22, "RPBE": 0.3}, {"member": "Pt(111)", "rev-vdW-DF2": 0.89, "r²SCAN+rVV10": 0.9, "optB88-vdW": 0.91, "RPBE": 1.0}, {"member": "PtSi(011)", "rev-vdW-DF2": 0.3, "r²SCAN+rVV10": 0.31, "optB88-vdW": 0.32, "RPBE": 0.36}, {"member": "Rh(100)", "rev-vdW-DF2": 0.62, "r²SCAN+rVV10": 0.6, "optB88-vdW": 0.66, "RPBE": 0.86}, {"member": "Rh(111)", "rev-vdW-DF2": 0.92, "r²SCAN+rVV10": 0.97, "optB88-vdW": 0.95, "RPBE": 1.01}, {"member": "Rh(211)", "rev-vdW-DF2": 0.64, "r²SCAN+rVV10": 0.65, "optB88-vdW": 0.69, "RPBE": 0.86}, {"member": "RhAl(110)", "rev-vdW-DF2": 0.52, "r²SCAN+rVV10": 0.57, "optB88-vdW": 0.52, "RPBE": 0.62}, {"member": "Ru(0001)", "rev-vdW-DF2": 0.81, "r²SCAN+rVV10": 0.87, "optB88-vdW": 0.84, "RPBE": 0.89}, {"member": "Ru(10-11)", "rev-vdW-DF2": 0.63, "r²SCAN+rVV10": 0.66, "optB88-vdW": 0.68, "RPBE": 0.87}, {"member": "Ru(10-15)", "rev-vdW-DF2": 0.5, "r²SCAN+rVV10": 0.54, "optB88-vdW": 0.55, "RPBE": 0.69}, {"member": "RuAl(100)", "rev-vdW-DF2": 0.37, "r²SCAN+rVV10": 0.43, "optB88-vdW": 0.38, "RPBE": 0.46}, {"member": "RuAl(110)", "rev-vdW-DF2": 0.54, "r²SCAN+rVV10": 0.61, "optB88-vdW": 0.55, "RPBE": 0.69}, {"member": "ScSi(010)", "rev-vdW-DF2": 0.52, "r²SCAN+rVV10": 0.57, "optB88-vdW": 0.51, "RPBE": 0.64}, {"member": "TaSi₂(10-12)", "note": "The top moves an atom of the slab by 1.52 Å, so it doesn't simply lie on the face as that was cut.", "rev-vdW-DF2": 0.41, "r²SCAN+rVV10": 0.41, "optB88-vdW": 0.37, "RPBE": 0.66}, {"member": "TiN(100)", "rev-vdW-DF2": 0.41, "r²SCAN+rVV10": 0.39, "optB88-vdW": 0.43, "RPBE": 0.46}, {"member": "Ti₅Si₃(0001)", "note": "H2O* has no spin in r²SCAN+rVV10, which would make the slab a stronger magnet. Its energy includes rev-vdW-DF2's change with spin less the clean slab's, of -0.01 eV. H2O* had the program's warning on its electronic state: unconfirmed state. H* has no spin in r²SCAN+rVV10, which would make the slab a stronger magnet. Its energy includes rev-vdW-DF2's change with spin less the clean slab's, of -0.03 eV. H* had the program's warning on its electronic state: changed order, unconfirmed state. OH* has no spin in r²SCAN+rVV10, which would make the slab a stronger magnet. Its energy includes rev-vdW-DF2's change with spin less the clean slab's, of -0.04 eV. OH* had the program's warning on its electronic state: unconfirmed state. The top has no spin in r²SCAN+rVV10, which would make the slab a stronger magnet. Its energy includes rev-vdW-DF2's change with spin less the clean slab's, of -0.03 eV. The top had the program's warning on its electronic state: unconfirmed state.", "rev-vdW-DF2": 0.24, "r²SCAN+rVV10": 0.29, "optB88-vdW": 0.26, "RPBE": 0.44}, {"member": "W(110)", "rev-vdW-DF2": 0.46, "r²SCAN+rVV10": 0.44, "optB88-vdW": 0.5, "RPBE": 0.61}, {"member": "hexagonal MoSi₂(10-11)", "rev-vdW-DF2": 0.4, "r²SCAN+rVV10": 0.4, "optB88-vdW": 0.39, "RPBE": 0.47}, {"member": "tetragonal MoSi₂(110)", "rev-vdW-DF2": 0.98, "r²SCAN+rVV10": 1.1, "optB88-vdW": 0.99, "RPBE": 1.04}, {"member": "tetragonal MoSi₂(112)", "rev-vdW-DF2": 0.4, "r²SCAN+rVV10": 0.43, "optB88-vdW": 0.4, "RPBE": 0.49}, {"member": "tetragonal WSi₂(112)", "rev-vdW-DF2": 0.38, "r²SCAN+rVV10": 0.43, "optB88-vdW": 0.39, "RPBE": 0.47}, {"member": "β-Mo₂N(001)", "rev-vdW-DF2": 0.55, "r²SCAN+rVV10": 0.59, "optB88-vdW": 0.57, "RPBE": 0.66}, {"member": "γ-TiAl(110)", "rev-vdW-DF2": 0.34, "r²SCAN+rVV10": 0.4, "optB88-vdW": 0.33, "RPBE": 0.48}, {"member": "δ-Ni₂Si(100)", "rev-vdW-DF2": 1.0, "r²SCAN+rVV10": 1.14, "optB88-vdW": 0.99, "RPBE": 1.16}, {"member": "ε-TaN(10-11)", "rev-vdW-DF2": 0.17, "r²SCAN+rVV10": 0.18, "optB88-vdW": 0.19, "RPBE": 0.27}, {"member": "η₂-CuAl(001)", "rev-vdW-DF2": 0.42, "r²SCAN+rVV10": 0.63, "optB88-vdW": 0.34, "RPBE": 0.52}, {"member": "θ-CuAl₂(001)", "rev-vdW-DF2": 0.31, "r²SCAN+rVV10": 0.34, "optB88-vdW": 0.29, "RPBE": 0.38}, {"member": "θ-CuAl₂(101)", "rev-vdW-DF2": 0.42, "r²SCAN+rVV10": 0.52, "optB88-vdW": 0.4, "RPBE": 0.5}], "agreement": {"margin": 0.05, "all methods but RPBE": {"on_each_member's_sign": {"agree": 62, "disagree": 0}, "on_each_pair's_order": {"agree": 1460, "disagree": 19, "too_close_to_tell": 412}}, "all methods": {"on_each_member's_sign": {"agree": 62, "disagree": 0}, "on_each_pair's_order": {"agree": 1384, "disagree": 64, "too_close_to_tell": 443}}, "r²SCAN+rVV10 against rev-vdW-DF2": {"on_each_member's_sign": {"agree": 62, "disagree": 0}, "on_each_pair's_order": {"agree": 1514, "disagree": 9, "too_close_to_tell": 368}, "mean_difference": 0.044, "mean_absolute_difference_as_percent_of_the_mean_size": 9.8, "mean_absolute_difference_in_changes_between_members_as_percent_of_their_mean_size": 21.9}, "optB88-vdW against rev-vdW-DF2": {"on_each_member's_sign": {"agree": 62, "disagree": 0}, "on_each_pair's_order": {"agree": 1572, "disagree": 0, "too_close_to_tell": 319}, "mean_difference": 0.00968, "mean_absolute_difference_as_percent_of_the_mean_size": 4.5, "mean_absolute_difference_in_changes_between_members_as_percent_of_their_mean_size": 12.1}, "RPBE against rev-vdW-DF2": {"on_each_member's_sign": {"agree": 62, "disagree": 0}, "on_each_pair's_order": {"agree": 1513, "disagree": 18, "too_close_to_tell": 360}, "mean_difference": 0.11, "mean_absolute_difference_as_percent_of_the_mean_size": 20.7, "mean_absolute_difference_in_changes_between_members_as_percent_of_their_mean_size": 25.8}}}]}